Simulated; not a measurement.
{"formula": "C2H3K2O5P", "space_group": "P2_1/c", "property": "phonon spectrum", "method": {"name": "harmonic phonons by finite displacements in r²SCAN+rVV10", "program": "The DFT code for the forces and phonopy 4.13 for the interpolation, with our own scripts for the force constants and sums", "known_error": "In our tests of r²SCAN on insulators without moments, the highest optical frequency at Γ, without any longitudinal shift, was typically 1.3% from the measured one (91 crystals) and the entropy at 298 K 1.2% (62), with nine in ten within about 6 and 4%, but one soft polar mode was 30% too low."}, "notes": ["The force constants are from frozen waves at 8 distinct wavevectors, on a superlattice that is at least 13 Å across.", "The LO–TO splitting is from Born charges and ε∞ found by perturbation theory with r²SCAN.", "The sums over the modes are given whether or not the crystal survives to each temperature, and leave out anharmonicity and thermal expansion.", "An instability between the calculated wavevectors could be missed, as could a weak one to a uniform strain.", "The Debye temperature is that of a Debye spectrum with the same mean frequency, and can lie far from the usual one, which rests on the sound waves.", "The dispersion's lines are in the reciprocal axes of the conventional cell, and run from Γ up to the wave that doubles the primitive cell. A point with * is interpolated, which is least sure for the lowest branches, and can make a real mode imaginary. At ζ = 0 the longitudinal modes have their shift for that direction. Only the lowest and the highest modes are listed, and … stands for the rest.", "Wavevectors q are in the reciprocal axes of the conventional cell.", "The remaining notes are on the crystal's structure and ground state.", "The gap in r²SCAN+rVV10 is typically 20 to 30% too narrow, by our tests."], "values": {"has_imaginary_modes": false, "highest_frequency_cm-1": 3088, "optical_frequencies_at_gamma_cm-1": [41, 58, 64, 73, 74, 77, 82, 85, 93, 94, 98, 100, 100, 106, 108, 109, 109, 114, 119, 120, 121, 123, 125, 125, 126, 126, 133, 136, 137, 138, 150, 150, 152, 154, 160, 162, 167, 169, 171, 175, 178, 179, 181, 184, 186, 188, 190, 191, 201, 201, 206, 210, 214, 234, 240, 241, 248, 296, 298, 300, 303, 309, 312, 339, 346, 444, 444, 444, 446, 463, 466, 478, 478, 487, 490, 491, 497, 505, 506, 506, 509, 623, 623, 643, 643, 725, 726, 727, 727, 825, 825, 828, 829, 875, 876, 881, 884, 900, 903, 910, 912, 956, 956, 958, 958, 1035, 1035, 1060, 1061, 1062, 1063, 1066, 1066, 1154, 1156, 1161, 1163, 1178, 1187, 1190, 1194, 1212, 1212, 1215, 1217, 1382, 1384, 1386, 1388, 1407, 1409, 1410, 1410, 1460, 1461, 1462, 1465, 1581, 1584, 1590, 1611, 2442, 2455, 2476, 2528, 3012, 3012, 3013, 3015, 3087, 3087, 3088, 3088], "frequencies_at_zone_boundary_cm-1": {"q = (0, 1/2, 0)": [28, 28, 44, 44, 62, 62, 74, 74, 78, 78, 89, 89, 94, 94, 101, 101, 108, 108, 112, 112, 115, 115, 119, 119, 124, 124, 126, 126, 133, 133, 136, 136, 139, 139, 155, 155, 160, 160, 166, 166, 170, 170, 176, 176, 180, 180, 186, 186, 190, 190, 204, 204, 207, 207, 212, 212, 237, 237, 244, 244, 297, 297, 301, 301, 310, 310, 344, 344, 443, 443, 446, 446, 464, 464, 478, 478, 489, 489, 494, 494, 506, 506, 508, 508, 623, 623, 643, 643, 725, 725, 728, 728, 825, 825, 829, 829, 876, 876, 883, 883, 901, 901, 911, 911, 956, 956, 958, 958, 1035, 1035, 1061, 1061, 1064, 1064, 1066, 1066, 1155, 1155, 1162, 1162, 1188, 1188, 1195, 1195, 1212, 1212, 1219, 1219, 1383, 1383, 1386, 1386, 1408, 1408, 1411, 1411, 1461, 1461, 1464, 1464, 1587, 1587, 1608, 1608, 2449, 2449, 2512, 2512, 3012, 3012, 3014, 3014, 3087, 3087, 3088, 3088], "q = (1/2, 0, 0)": [43, 45, 46, 46, 62, 66, 68, 69, 77, 78, 83, 97, 98, 102, 102, 102, 104, 108, 109, 110, 111, 114, 118, 119, 122, 124, 128, 131, 132, 141, 142, 144, 145, 145, 148, 149, 153, 155, 156, 160, 171, 172, 173, 179, 181, 184, 184, 184, 190, 192, 193, 195, 205, 206, 214, 217, 231, 237, 239, 247, 293, 293, 301, 304, 310, 313, 337, 345, 439, 449, 458, 460, 466, 475, 478, 478, 486, 489, 495, 500, 504, 505, 505, 506, 623, 624, 643, 646, 726, 727, 729, 730, 825, 825, 829, 829, 878, 879, 880, 880, 901, 904, 911, 914, 956, 958, 958, 959, 1035, 1036, 1056, 1062, 1064, 1068, 1070, 1075, 1159, 1162, 1163, 1164, 1178, 1186, 1190, 1194, 1212, 1216, 1216, 1220, 1379, 1386, 1387, 1402, 1410, 1412, 1412, 1415, 1458, 1462, 1464, 1466, 1583, 1584, 1594, 1630, 2443, 2456, 2486, 2602, 3012, 3012, 3013, 3015, 3087, 3087, 3088, 3088], "q = (0, 0, 1/2)": [47, 47, 59, 59, 67, 67, 76, 76, 79, 79, 90, 90, 95, 95, 102, 102, 106, 106, 109, 109, 116, 116, 120, 120, 124, 124, 130, 130, 137, 137, 139, 139, 144, 144, 146, 146, 152, 152, 161, 161, 166, 166, 171, 171, 177, 177, 178, 178, 188, 188, 189, 189, 207, 207, 217, 217, 243, 243, 247, 247, 298, 298, 305, 305, 309, 309, 341, 341, 443, 443, 445, 445, 466, 466, 478, 478, 494, 494, 499, 499, 506, 506, 513, 513, 622, 622, 646, 646, 725, 725, 728, 728, 826, 826, 829, 829, 879, 879, 883, 883, 903, 903, 918, 918, 956, 956, 957, 957, 1047, 1047, 1055, 1055, 1065, 1065, 1069, 1069, 1155, 1155, 1161, 1161, 1181, 1181, 1188, 1188, 1218, 1218, 1219, 1219, 1382, 1382, 1389, 1389, 1407, 1407, 1412, 1412, 1461, 1461, 1463, 1463, 1584, 1584, 1598, 1598, 2455, 2455, 2486, 2486, 3012, 3012, 3014, 3014, 3087, 3087, 3088, 3088], "q = (1/2, 0, 1/2)": [49, 49, 60, 60, 68, 68, 77, 77, 82, 82, 87, 87, 102, 102, 103, 103, 107, 107, 113, 113, 121, 121, 124, 124, 128, 128, 130, 130, 135, 135, 139, 139, 146, 146, 147, 147, 152, 152, 160, 160, 163, 163, 164, 164, 176, 176, 181, 181, 186, 186, 190, 190, 201, 201, 216, 216, 238, 238, 240, 240, 294, 294, 306, 306, 310, 310, 339, 339, 441, 441, 454, 454, 470, 470, 478, 478, 492, 492, 503, 503, 507, 507, 509, 509, 623, 623, 644, 644, 726, 726, 729, 729, 826, 826, 830, 830, 880, 880, 881, 881, 903, 903, 919, 919, 956, 956, 956, 956, 1047, 1047, 1056, 1056, 1057, 1057, 1078, 1078, 1157, 1157, 1162, 1162, 1180, 1180, 1188, 1188, 1217, 1217, 1221, 1221, 1378, 1378, 1394, 1394, 1409, 1409, 1416, 1416, 1460, 1460, 1464, 1464, 1584, 1584, 1598, 1598, 2458, 2458, 2500, 2500, 3012, 3012, 3014, 3014, 3087, 3087, 3088, 3088], "q = (1/2, 1/2, 0)": [50, 50, 51, 51, 58, 58, 73, 73, 79, 79, 86, 86, 99, 99, 102, 102, 109, 109, 111, 111, 114, 114, 123, 123, 129, 129, 130, 130, 134, 134, 136, 136, 142, 142, 150, 150, 158, 158, 160, 160, 169, 169, 175, 175, 182, 182, 185, 185, 190, 190, 193, 193, 206, 206, 210, 210, 234, 234, 243, 243, 293, 293, 303, 303, 311, 311, 339, 339, 443, 443, 459, 459, 470, 470, 478, 478, 487, 487, 498, 498, 504, 504, 505, 505, 623, 623, 644, 644, 727, 727, 729, 729, 825, 825, 829, 829, 879, 879, 880, 880, 902, 902, 912, 912, 957, 957, 958, 958, 1036, 1036, 1062, 1062, 1064, 1064, 1069, 1069, 1158, 1158, 1163, 1163, 1189, 1189, 1191, 1191, 1213, 1213, 1219, 1219, 1380, 1380, 1394, 1394, 1410, 1410, 1414, 1414, 1460, 1460, 1464, 1464, 1588, 1588, 1607, 1607, 2450, 2450, 2534, 2534, 3012, 3012, 3014, 3014, 3087, 3087, 3088, 3088], "q = (0, 1/2, 1/2)": [54, 54, 57, 57, 67, 67, 71, 71, 77, 77, 91, 91, 99, 99, 101, 101, 108, 108, 109, 109, 119, 119, 119, 119, 125, 125, 131, 131, 135, 135, 139, 139, 141, 141, 152, 152, 155, 155, 158, 158, 165, 165, 167, 167, 174, 174, 182, 182, 185, 185, 190, 190, 207, 207, 214, 214, 244, 244, 247, 247, 298, 298, 304, 304, 310, 310, 341, 341, 443, 443, 445, 445, 466, 466, 479, 479, 494, 494, 498, 498, 506, 506, 512, 512, 623, 623, 645, 645, 725, 725, 727, 727, 827, 827, 829, 829, 879, 879, 883, 883, 904, 904, 916, 916, 956, 956, 957, 957, 1047, 1047, 1054, 1054, 1066, 1066, 1066, 1066, 1155, 1155, 1161, 1161, 1182, 1182, 1189, 1189, 1218, 1218, 1219, 1219, 1382, 1382, 1388, 1388, 1407, 1407, 1412, 1412, 1461, 1461, 1463, 1463, 1587, 1587, 1598, 1598, 2466, 2466, 2478, 2478, 3012, 3012, 3014, 3014, 3088, 3088, 3088, 3088], "q = (1/2, 1/2, 1/2)": [54, 54, 57, 57, 69, 69, 76, 76, 89, 89, 90, 90, 94, 94, 102, 102, 107, 107, 114, 114, 116, 116, 122, 122, 130, 130, 136, 136, 140, 140, 140, 140, 146, 146, 149, 149, 153, 153, 154, 154, 164, 164, 164, 164, 175, 175, 180, 180, 185, 185, 187, 187, 202, 202, 212, 212, 238, 238, 241, 241, 294, 294, 306, 306, 310, 310, 339, 339, 441, 441, 454, 454, 470, 470, 478, 478, 492, 492, 503, 503, 507, 507, 508, 508, 623, 623, 643, 643, 727, 727, 727, 727, 826, 826, 830, 830, 880, 880, 881, 881, 903, 903, 918, 918, 956, 956, 956, 956, 1047, 1047, 1054, 1054, 1060, 1060, 1075, 1075, 1157, 1157, 1162, 1162, 1182, 1182, 1189, 1189, 1217, 1217, 1222, 1222, 1378, 1378, 1393, 1393, 1410, 1410, 1415, 1415, 1461, 1461, 1463, 1463, 1586, 1586, 1597, 1597, 2468, 2468, 2489, 2489, 3012, 3012, 3014, 3014, 3088, 3088, 3088, 3088]}, "dispersion_cm-1": {"(ζ, 0, 0)": {"ζ = 0": [0, 0, 0, 41, 59, 64, 73, 74, 77, 82, 85, 93, 94, 98, 100, 100, 106, "…", 3013, 3015, 3087, 3087, 3088, 3088], "ζ = 1/4*": [21, 22, 46, 51, 60, 64, 67, 70, 79, 81, 83, 92, 96, 98, 101, 101, "…", 3013, 3015, 3087, 3087, 3088, 3088], "ζ = 1/2": [43, 45, 46, 46, 62, 66, 68, 69, 77, 78, 83, 97, 98, 102, 102, "…", 3013, 3015, 3087, 3087, 3088, 3088]}, "(0, ζ, 0)": {"ζ = 0": [0, 0, 0, 41, 58, 64, 73, 74, 77, 82, 85, 94, 94, 98, 100, 100, 108, "…", 3015, 3087, 3088, 3088, 3088], "ζ = 1/4*": [15, 24, 34, 37, 57, 66, 72, 75, 76, 85, 86, 89, 92, 99, 101, "…", 3015, 3087, 3088, 3088, 3088], "ζ = 1/2": [28, 28, 44, 44, 62, 62, 74, 74, 78, 78, 89, 89, 94, 94, 101, 101, 108, 108, 112, 112, 115, 115, 119, 119, 124, 124, 125, 125, 133, 133, "…", 2512, 2512, 3012, 3012, 3014, 3014, 3087, 3087, 3088, 3088]}, "(0, 0, ζ)": {"ζ = 0": [0, 0, 0, 41, 59, 64, 73, 74, 77, 82, 85, 93, 94, 98, 100, 100, 106, "…", 3013, 3015, 3087, 3087, 3088, 3088], "ζ = 1/4*": [26, 32, 49, 56, 61, 67, 71, 73, 75, 85, 87, 87, 92, 98, 101, "…", 3014, 3015, 3087, 3087, 3088, 3088], "ζ = 1/2": [47, 47, 59, 59, 67, 67, 76, 76, 79, 79, 90, 90, 95, 95, 102, 102, 106, 106, 109, 109, 116, 116, 120, 120, 124, 124, 130, 130, 137, 137, "…", 2486, 2486, 3012, 3012, 3014, 3014, 3087, 3087, 3088, 3088]}}, "density_of_states": {"bin_width_cm-1": 200, "percent_of_modes": [33, 10, 10, 5, 10, 10, 5, 7, 1, 0, 0, 0, 3, 0, 0, 5]}, "mean_frequency_cm-1": 761, "mean_frequency_by_element_cm-1": {"K": 131, "H": 1628, "C": 885, "P": 598, "O": 477}, "debye_temperature_of_the_mean_frequency_K": 1460, "widest_gap_cm-1": 806, "branch_groups": [{"branches": 56, "range_cm-1": [0, 218], "kinetic_energy_percent": {"O": 43, "K": 42}}, {"branches": 4, "range_cm-1": [231, 252], "kinetic_energy_percent": {"O": 80}}, {"branches": 6, "range_cm-1": [293, 313], "kinetic_energy_percent": {"O": 76}}, {"branches": 2, "range_cm-1": [337, 349], "kinetic_energy_percent": {"O": 67, "C": 15, "P": 13}}, {"branches": 16, "range_cm-1": [439, 516], "kinetic_energy_percent": {"O": 62, "C": 14, "H": 12, "P": 11}}, {"branches": 2, "range_cm-1": [622, 624], "kinetic_energy_percent": {"C": 39, "O": 32, "P": 24}}, {"branches": 2, "range_cm-1": [643, 656], "kinetic_energy_percent": {"O": 37, "C": 35, "P": 23}}, {"branches": 4, "range_cm-1": [725, 732], "kinetic_energy_percent": {"O": 44, "C": 36, "P": 12}}, {"branches": 4, "range_cm-1": [825, 830], "kinetic_energy_percent": {"C": 65, "O": 19, "H": 14}}, {"branches": 4, "range_cm-1": [875, 884], "kinetic_energy_percent": {"O": 41, "H": 28, "C": 17, "P": 13}}, {"branches": 2, "range_cm-1": [900, 904], "kinetic_energy_percent": {"H": 37, "C": 26, "O": 25, "P": 12}}, {"branches": 2, "range_cm-1": [910, 926], "kinetic_energy_percent": {"O": 36, "H": 26, "C": 19, "P": 19}}, {"branches": 4, "range_cm-1": [956, 959], "kinetic_energy_percent": {"C": 45, "O": 43, "H": 11}}, {"branches": 2, "range_cm-1": [1035, 1048], "kinetic_energy_percent": {"H": 86, "O": 10}}, {"branches": 6, "range_cm-1": [1054, 1087], "kinetic_energy_percent": {"O": 45, "H": 36, "P": 18}}, {"branches": 4, "range_cm-1": [1154, 1164], "kinetic_energy_percent": {"H": 74, "O": 16}}, {"branches": 4, "range_cm-1": [1178, 1196], "kinetic_energy_percent": {"O": 37, "P": 28, "H": 28}}, {"branches": 4, "range_cm-1": [1212, 1226], "kinetic_energy_percent": {"H": 56, "C": 23, "P": 11, "O": 10}}, {"branches": 8, "range_cm-1": [1378, 1418], "kinetic_energy_percent": {"H": 51, "C": 28, "O": 19}}, {"branches": 4, "range_cm-1": [1458, 1472], "kinetic_energy_percent": {"H": 79, "C": 17}}, {"branches": 4, "range_cm-1": [1580, 1636], "kinetic_energy_percent": {"C": 66, "O": 27}}, {"branches": 4, "range_cm-1": [2442, 2605], "kinetic_energy_percent": {"H": 91}}, {"branches": 4, "range_cm-1": [3012, 3015], "kinetic_energy_percent": {"H": 95}}, {"branches": 4, "range_cm-1": [3087, 3088], "kinetic_energy_percent": {"H": 90}}], "zero_point_energy_meV_per_atom": 141.6, "vibrational_free_energy_meV_per_atom": {"50 K": 141, "100 K": 139, "200 K": 130, "298 K": 116, "600 K": 45, "1000 K": -94}, "vibrational_entropy_J_per_K_mol_atoms": {"50 K": 1.7, "100 K": 5.4, "200 K": 11.8, "298 K": 16.7, "600 K": 28.0, "1000 K": 38.4}, "isochoric_heat_capacity_J_per_K_mol_atoms": {"50 K": 3.5, "100 K": 7.3, "200 K": 11.1, "298 K": 13.7, "600 K": 18.7, "1000 K": 21.6}, "isochoric_specific_heat_at_298_K_J_per_g_K": 0.822, "mean_on_site_force_constant_N_per_m": {"K": 45, "H": 204, "C": 801, "P": 967, "O": 380}, "rms_displacement_along_one_axis_at_298_K_Å": {"K": 0.139, "H": 0.173, "C": 0.118, "P": 0.112, "O": 0.142}, "rms_displacement_along_one_axis_at_0_K_Å": {"K": 0.062, "H": 0.128, "C": 0.06, "P": 0.049, "O": 0.07}, "rms_displacement_by_axis_at_298_K_Å": {"K": {"a": 0.143, "b": 0.15, "c": 0.124}, "H": {"a": 0.162, "b": 0.173, "c": 0.184}, "C": {"a": 0.114, "b": 0.117, "c": 0.124}, "P": {"a": 0.103, "b": 0.109, "c": 0.121}, "O": {"a": 0.13, "b": 0.138, "c": 0.155}}}, "structure": {"cell": {"a": 9.189, "b": 10.071, "c": 6.793, "beta": 96.65}, "sites": [["K", "4e", 0.0569, 0.2283, 0.0384], ["K", "4e", 0.4382, 0.202, 0.0331], ["H", "4e", 0.045, 0.5255, 0.7628], ["H", "4e", 0.2978, 0.6902, 0.1051], ["H", "4e", 0.4142, 0.5461, 0.1501], ["C", "4e", 0.1919, 0.5158, 0.2027], ["C", "4e", 0.3052, 0.5821, 0.0925], ["P", "4e", 0.2824, 0.5372, 0.8299], ["O", "4e", 0.069, 0.575, 0.2017], ["O", "4e", 0.1258, 0.5946, 0.7454], ["O", "4e", 0.2194, 0.0952, 0.7814], ["O", "4e", 0.2785, 0.1124, 0.3147], ["O", "4e", 0.3988, 0.609, 0.733]], "relaxed_in": "r²SCAN+rVV10", "starting_structure": "a measured one from the Crystallography Open Database"}, "ground_state": {"method": "r²SCAN+rVV10", "program": "dft", "energy_above_hull_meV_per_atom": 105, "magnetic_order": "none"}, "notes_on_the_results": {"notes": ["The optical frequencies at Γ are without the shift of the longitudinal modes, which takes none above the highest.", "The zone's boundary is listed only where a wave doubles the cell. The softest mode there has 39% of its kinetic energy on O, 35% on K, 14% on P and 11% on C. O moves furthest."]}, "run_times": {"this_property": ["r²SCAN+rVV10 single point, 352 runs: from 15 s (52 atoms, 32 k-points) to 71 s (104 atoms, 16 k-points) on 16 vCPUs, summing to 3.1 h.", "r²SCAN DFPT permittivity and Born charges with their ground state (52 atoms, 20 k-points, further k-points of its own for the field's response): 27 s on 16 vCPUs (AMD EPYC).", "phonopy, phonon spectrum and thermal properties from given force constants (52 atoms): 21 s on 4 vCPUs (AMD EPYC).", "phonopy, phonon density of states from given force constants (52 atoms): 7 s on 4 vCPUs (AMD EPYC).", "phonopy, phonon dispersion from given force constants (52 atoms): 3 s on 4 vCPUs (AMD EPYC).", "Together these used 50 vCPU-hours."]}}